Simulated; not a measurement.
{"formula": "FeCoRhIr", "space_group": "Pmmm", "property": "plasma frequency and Fermi velocity", "method": {"name": "r²SCAN", "program": "The DFT code and BoltzTraP2 26.3.1", "known_error": "In our tests on 28 metals, its plasma frequencies missed the measured ones by 13% in the median and were mostly too high, most of all in the magnets Fe and FeSn, at 1.7 and 2.6 times the measured."}, "notes": ["BoltzTraP2 interpolated the bands from 10784 irreducible k-points. The sums over the Fermi surface are at 300 K, without spin–orbit coupling. The plasma frequency is Drude's, unscreened. All electrons are taken to have one mean free path λ, which isn't calculated. Correlations that make electrons heavier are left out.", "These are the figures of the magnetic order that is given, and can change much with that order.", "The remaining notes are on the crystal's structure and ground state.", "r²SCAN puts the magnetic metals Cr, Fe and Co too low in energy beside many of their compounds, so one that has been made can seem unstable, most of all where that element is among its competing phases.", "r²SCAN can give a metal moments that are too large, or that the real one lacks, and can choose the wrong order."], "caution": "The crystal's structure or ground state is in some doubt; see the notes after the results.", "values": {"plasma_frequency_eV": 3.72, "rms_fermi_velocity_1e5_m_per_s": 3.43, "resistivity_times_mean_free_path_1e-16_ohm_m2": 13.8, "lowest_plasma_frequency_eV": 3.5, "highest_plasma_frequency_eV": 3.96, "resistivity_times_mean_free_path_along_best_axis_1e-16_ohm_m2": 11.7, "resistivity_times_mean_free_path_along_worst_axis_1e-16_ohm_m2": 16.0}, "structure": {"cell": {"a": 3.422, "b": 3.898, "c": 3.901}, "sites": [["Fe", "1a", 0, 0, 0], ["Co", "1g", 0, 0.5, 0.5], ["Rh", "1d", 0.5, 0, 0.5], ["Ir", "1f", 0.5, 0.5, 0]], "relaxed_in": "r²SCAN", "starting_structure": "a calculated one from the Alexandria database"}, "ground_state": {"method": "r²SCAN", "program": "dft", "energy_above_hull_meV_per_atom": 67, "magnetic_order": "antiferromagnetic"}, "notes_on_the_results": {"notes": ["The plasma frequency is 3.96 eV along a, 3.71 along c and 3.50 along b, with a root mean square of 3.72. On their own k-mesh, these sums have 0.59 states per eV and atom at the Fermi level.", "The resistivity times λ is 11.7 × 10⁻¹⁶ Ω m² along a, 14.3 along c and 16.0 along b, with a harmonic mean of 13.8.", "The remaining notes are on the crystal's structure and ground state.", "In its magnetic order, a distortion strains the crystal by up to 0.5%, which is averaged out in the structure that is given."]}, "run_times": {"this_property": ["r²SCAN single point with band energies, 35 runs (8 atoms, 840 k-points, spin-polarised): from 20 s (bands at 463 k-points) to 61 s (bands at 320 k-points) on 16 vCPUs (AMD EPYC), summing to 24 min.", "BoltzTraP2, band interpolation and Boltzmann transport, 3 runs (8 atoms, 16 bands): from 5 s (190 irreducible k-points) to 15 s (1,388 irreducible k-points) on 4 vCPUs, summing to 27 s.", "BoltzTraP2, band interpolation and Boltzmann transport, 2 runs (8 atoms, 16 bands): 2.0 min (3,822 irreducible k-points) and 5.9 min (10,784 irreducible k-points) on 32 vCPUs (AMD EPYC).", "Together these used 11 vCPU-hours."]}}